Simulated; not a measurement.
{"formula": "Nb3VO8", "space_group": "Cm", "property": "magnetic moments under pressure", "method": {"name": "r²SCAN+U (U = 1 eV on V), from cells of slightly less and more volume with the shape and atoms relaxed, at 0 K", "program": "dft", "known_error": "In our tests of r²SCAN on three strongly magnetic metals, the net moment's fall with pressure was within 12% of the measured one in two of them, but three times too small in YFe₂, and in 29 crystals whose d ln m/d ln V was 1 or more, another meta-GGA found no magnetic order in half, and typically differed by a factor of two in the rest."}, "notes": ["The remaining notes are on the crystal's structure and ground state.", "r²SCAN+U can choose the wrong magnetic order, or give one to a crystal that really has none."], "caution": "The crystal's structure or ground state is in some doubt; see the notes after the results.", "values": {"log_moment_slope_with_log_volume": 0.32, "hydrostatic_bulk_modulus_GPa": 148}, "structure": {"cell": {"a": 12.444, "b": 3.979, "c": 6.74, "beta": 106.75}, "sites": [["Nb", "2a", 0, 0, 0], ["Nb", "2a", 0.1028, 0, 0.5874], ["Nb", "2a", 0.791, 0, 0.5633], ["V", "2a", 0.6941, 0, 0.9842], ["O", "2a", 0.0404, 0, 0.2999], ["O", "2a", 0.1501, 0, 0.9208], ["O", "2a", 0.2735, 0, 0.607], ["O", "2a", 0.5262, 0, 0.9958], ["O", "2a", 0.6324, 0, 0.6347], ["O", "2a", 0.7554, 0, 0.2881], ["O", "2a", 0.8448, 0, 0.9182], ["O", "2a", 0.9555, 0, 0.6456]], "relaxed_in": "r²SCAN+U (U = 1 eV on V)", "starting_structure": "a calculated one from the Alexandria database"}, "ground_state": {"method": "r²SCAN+U", "program": "dft", "energy_above_hull_meV_per_atom": 54, "magnetic_order": "ferromagnetic"}, "notes_on_the_results": {"notes": ["With 2% less and more volume (steps of 0.02 in ln V), and the shape and atoms relaxed, in the same magnetic order, the pressure changes by +3.02 and −2.89 GPa, which is a bulk modulus of 148 GPa. Each 1% of volume changes a by 0.48%, b by 0.18% and c by 0.37%, and the angles too.", "The integral of the spin density's size, which is 0.27 μB per atom, changes by −0.85% when squeezed and by +0.43% when stretched, so d ln m/d ln V is 0.32. The net moment changes by −0.014 and +0.011 μB per formula unit.", "The remaining notes are on the crystal's structure and ground state.", "The crystal comes out as a metal with its U, which suits insulators: a U favours moments, and an order of charges or orbitals that would open a gap can be missed."]}, "run_times": {"this_property": ["r²SCAN+U relaxation in a fixed cell, 9 runs (24 atoms, 280 k-points, spin-polarised): from 4.8 min (4 steps) to 9.1 min (8 steps) on 16 vCPUs (AMD EPYC), summing to 60 min."]}}